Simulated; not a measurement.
{"subject": "A step of wet etching: the Si–O bond of SiF₃–OSi(OH)₃, attacked in water by H₃O⁺ (hydrolysis), with 1 further water molecule", "context": "The cluster is a free molecule that stands for one site of SiO₂, with no lattice to hold it. The etchant is met in acid baths. Clusters and etchants are crossed systematically, so this needn't be a workable etch, and one step's rate isn't a film's etch rate.", "cluster_smiles": "O[Si](O)(O)[O:2][Si:1](F)(F)F", "etchant_smiles": "[OH3+:3]", "numbered_atoms": "1 is the centre, 2 leaves it, and 3 or an atom like it attacks. Protons on N, O, S and halogens are free to move, so the names are of the starting forms.", "total_charge": 1, "method": {"search": "A learned potential (OrbMol-v2), with a correction for the solvent that we fitted to DFT, searched at random for the complexes, intermediates and saddles, with protons passing directly or by way of the other molecules. It kept only paths on which the named etchant breaks the named bond, though a water may bind the centre too, and which leave the cluster's other bonds whole. So an attack by another of the molecules, on another bond or on a capping group may be faster. Most of that search ran on a quicker network that we taught to copy the potential, which then refined the lowest. All structures are closed shells, so no path by way of radicals, or of the solid's own electrons and holes, was searched.", "structures_and_vibrations": "B3LYP-D4 in PySCF, in a C-PCM continuum of water with SMD's radii (but at least 2 Å for metals), then converged the lowest candidates, followed each saddle downhill to both its ends by relaxations in short steps, and gave the vibrations, by differences of its forces. Its basis is def2-SVP on H to F, and def2-TZVP on heavier atoms without the main groups' f functions, with diffuse functions on N, chalcogens and halogens. Every structure, vibration and energy here is from DFT or beyond. ", "energies": "Final energies are single points by PySCF, in the def2-TZVPD basis with density fitting, in SMD's continuum of water at 25 °C, with SMD18's radii for Br and I and at least 2 Å for each metal. Elements past Kr have def2's scalar-relativistic core potentials, and there is no other relativity, no spin–orbit coupling and no counterpoise correction. The second continuum is C-PCM, with 1.2 times the van der Waals radii (1.32 Å for H, and at least 2.4 Å for metals) and no surface tensions. The values in a vacuum are on the same structures. There most ions with two or more negative charges don't bind their last electrons, which only the basis holds in. CCSD(T) is a composite estimate of its basis limit in a vacuum, with ωB97M-V's solvation energy added: Hartree–Fock in quadruple zeta, MP2's correlation extrapolated from triple and quadruple zeta (both by PySCF), and Psi4's DLPNO-CCSD(T) less its local MP2 in triple zeta, with its normal cut-offs, but for a tight one on pairs and looser ones on triples. The bases are jun-cc-pV(n+d)Z for H, B to F and Al to Cl, cc-pwCVnZ for the d block, and aug-cc-pwCVnZ less its highest diffuse shell for the heavier p block, with core potentials from Cu on. The d block's outer cores and the heavier p block's d shells are correlated, and other cores are frozen. On 14 small reactions of ours, the local approximation was 0.014 eV (0.6% of their mean size) from canonical CCSD(T) on average, and at most 0.04 eV (3%), and bound every complex a little too weakly.", "charges_and_bond_orders": "Charges, Wiberg's bond orders (both in intrinsic atomic orbitals) and frontier levels are ωB97M-V's in SMD. Atoms are numbered by their lines in that point's own structure, and angles are in degrees.", "free_energies": "A free energy adds to each method's energy the zero-point and thermal terms of a rigid rotor and harmonic oscillator, with Grimme's free-rotor entropy for soft modes, at 1 mol/L. Each state is the lowest arrangement that was found for it, with no symmetry number or entropy of conformers, so values are for one bond. Changes of conformer and of hydrogen bonds, the moves of protons away from an intermediate's centre or within the reactants' and products' complexes, and a metal's uptake of water are all taken to be fast.", "barriers_and_rates": "The barrier is the largest rise in free energy along the path, from the separate reactants, their complex, or any intermediate that is reached before that rise's top. B3LYP-D4, with estimated thermal terms, judges which minima off the path are so reached. But where such a minimum seemed deep enough to raise the barrier, and its way in lay within about 30 kJ/mol of that top, ωB97M-V at 25 °C settles it for all methods. Every method's barrier is along the path that is lowest by ωB97M-V, which needn't be its own lowest. Rates are Eyring's, with no tunnelling or recrossing. The continuum is that of pure water at 25 °C at every temperature, which is a rough stand-in for a hot or concentrated bath, and its own entropy is counted in the energy. Bringing molecules together costs a gas's entropy here, so a barrier from the separate reactants probably grows too fast with temperature, by roughly 15 kJ/mol in 100 K, and these rates give no reliable activation energy."}, "known_errors": "These calculations missed their check against measurements, in every method. On 31 measured rates of molecules in water, ωB97M-V's barriers are 13 kJ/mol (17%) off on average, which is over a hundredfold in rate. It orders 49 of 53 clearly different pairs of molecules' rates rightly, but its differences are about as far off as the measured ones are large. Against 19 etch rates of Si, Ge and their compounds, each taken as one site's barrier, it's 27 kJ/mol (30%) off, and orders only 16 of 21 clear pairs rightly, so it doesn't predict selectivities. Its 22 activation energies are 30 kJ/mol (51%) too low on average. No molecule tested an oxidation, fluoride's attack on Si, or any bond of Si or Ge but Si–O, and nothing tested HfO₂, ZrO₂, a low-k film or any III–V compound but AlN. For Si–O bonds, ωB97M-V's barriers are 13 kJ/mol (19%) too high on average for four methylsiloxanes with H₃O⁺ and OH⁻, but 30 (30%) too low against six etch rates of silica. The continuum alone hydrates a small ion too weakly, so with few waters the separate reactants lie too high, by tens of kJ/mol where there are none, and the levels above them are too low. The barrier can still be much higher, with so little water to carry a proton or hydrate the group that leaves. Water's own path also runs in such a bath, so a barrier above water's doesn't mean that this etchant slows the step. In our own tests, three new searches in place of the one, with an earlier and less thorough way of following them up, moved 102 barriers by 4 kJ/mol (6%) on average, 13 of them by over 10, and by at most 26. Converging and vibrating the structures again in a triple-zeta basis on every atom moved 21 smaller cases' barriers by 1.2 kJ/mol (1.4%) on average, and by at most 4. The forces leave out the grid's response. Adding it, on a finer grid, moved 34 structures' free energies by 0.3 kJ/mol on average (0.4% of a typical barrier), and by at most 3.", "separate_reactants": {"about": "The zero of every level is the cluster alone at 1 mol/L, and the etchant together with its waters at 1 mol/L, each in the continuum.", "cluster": {"centre": "Si6", "centre's_charge": 2.16, "centre's_neighbours": [{"atoms": "Si6–O5", "group": "O(Si), which leaves", "length_ang": 1.58, "bond_order": 0.79, "charge": -1.03, "hydrogen_bonds_accepted": 0}, {"atoms": "Si6–F7", "group": "F", "length_ang": 1.584, "bond_order": 0.66, "charge": -0.57, "hydrogen_bonds_accepted": 0, "angle_from_the_leaving_atom": 112}, {"atoms": "Si6–F8", "group": "F", "length_ang": 1.582, "bond_order": 0.67, "charge": -0.57, "hydrogen_bonds_accepted": 0, "angle_from_the_leaving_atom": 111}, {"atoms": "Si6–F9", "group": "F", "length_ang": 1.584, "bond_order": 0.66, "charge": -0.57, "hydrogen_bonds_accepted": 0, "angle_from_the_leaving_atom": 112}], "highest_filled_eV": -11.769, "lowest_empty_eV": 0.443, "imaginary_modes_counted_as_real_per_cm": ["36i"]}, "etchant_with_its_waters": {"molecules": "H₃O⁺ + H₂O", "highest_filled_eV": -13.067}}, "mechanism": "associative: the centre takes a new group, and the bond breaks afterwards", "lowest_path_found": [{"point": "the reactants' complex", "molecules": "Si₂H₃O₄F₃ + H₃O⁺ + H₂O", "free_energy_at_25_C_kJ_per_mol": {"ωB97M-V": 30.4, "PBE0-D3(BJ)": 25.4, "r²SCAN-D4": 27.5, "LC-ωPBE-D3(BJ)": 31.2, "CCSD(T)": 30.5, "ωB97M-V in C-PCM": 28.0}, "energy_without_thermal_terms_by_ωB97M-V_kJ_per_mol": -29.5, "centre": "Si6", "centre's_charge": 2.17, "centre's_neighbours": [{"atoms": "Si6–O5", "group": "O(Si), which leaves", "length_ang": 1.583, "bond_order": 0.78, "charge": -1.02, "hydrogen_bonds_accepted": 0}, {"atoms": "Si6–F7", "group": "F", "length_ang": 1.582, "bond_order": 0.67, "charge": -0.56, "hydrogen_bonds_accepted": 0, "angle_from_the_leaving_atom": 112}, {"atoms": "Si6–F8", "group": "F", "length_ang": 1.583, "bond_order": 0.66, "charge": -0.56, "hydrogen_bonds_accepted": 0, "angle_from_the_leaving_atom": 112}, {"atoms": "Si6–F9", "group": "F", "length_ang": 1.581, "bond_order": 0.67, "charge": -0.56, "hydrogen_bonds_accepted": 0, "angle_from_the_leaving_atom": 111}], "imaginary_modes_counted_as_real_per_cm": ["25i"]}, {"point": "saddle 1", "what": "Between the two ends of its descents, Si6–O11 forms.", "unstable_mode_per_cm": "44i", "that_mode_mostly_changes": ["Si6–O11"], "free_energy_at_25_C_kJ_per_mol": {"ωB97M-V": 57.3, "PBE0-D3(BJ)": 62.4, "r²SCAN-D4": 60.9, "LC-ωPBE-D3(BJ)": 62.4, "CCSD(T)": 59.3, "ωB97M-V in C-PCM": 61.0}, "energy_without_thermal_terms_by_ωB97M-V_kJ_per_mol": -0.5, "centre": "Si6", "centre's_charge": 2.12, "centre's_neighbours": [{"atoms": "Si6–O5", "group": "O(Si), which leaves", "length_ang": 1.587, "bond_order": 0.76, "charge": -1.02, "hydrogen_bonds_accepted": 0}, {"atoms": "Si6–F7", "group": "F", "length_ang": 1.583, "bond_order": 0.66, "charge": -0.56, "hydrogen_bonds_accepted": 0, "angle_from_the_leaving_atom": 117}, {"atoms": "Si6–F8", "group": "F", "length_ang": 1.582, "bond_order": 0.67, "charge": -0.56, "hydrogen_bonds_accepted": 0, "angle_from_the_leaving_atom": 116}, {"atoms": "Si6–F9", "group": "F", "length_ang": 1.608, "bond_order": 0.62, "charge": -0.58, "hydrogen_bonds_accepted": 0, "angle_from_the_leaving_atom": 104}, {"atoms": "Si6–O11", "group": "OH₂", "length_ang": 2.609, "bond_order": 0.11, "charge": -0.76, "hydrogen_bonds_accepted": 0, "angle_from_the_leaving_atom": 77}]}, {"point": "intermediate 1", "what": "an adduct", "molecules": "Si₂H₅O₅F₃ + H₃O⁺", "free_energy_at_25_C_kJ_per_mol": {"ωB97M-V": 56.4, "PBE0-D3(BJ)": 59.4, "r²SCAN-D4": 58.6, "LC-ωPBE-D3(BJ)": 58.6, "CCSD(T)": 60.1, "ωB97M-V in C-PCM": 60.2}, "energy_without_thermal_terms_by_ωB97M-V_kJ_per_mol": -12.7, "centre": "Si6", "centre's_charge": 2.07, "centre's_neighbours": [{"atoms": "Si6–O5", "group": "O(Si), which leaves", "length_ang": 1.609, "bond_order": 0.72, "charge": -1.03, "hydrogen_bonds_accepted": 0}, {"atoms": "Si6–F7", "group": "F", "length_ang": 1.606, "bond_order": 0.64, "charge": -0.58, "hydrogen_bonds_accepted": 0, "angle_from_the_leaving_atom": 119}, {"atoms": "Si6–F8", "group": "F", "length_ang": 1.606, "bond_order": 0.63, "charge": -0.58, "hydrogen_bonds_accepted": 0, "angle_from_the_leaving_atom": 123}, {"atoms": "Si6–F9", "group": "F", "length_ang": 1.679, "bond_order": 0.53, "charge": -0.58, "hydrogen_bonds_accepted": 1, "angle_from_the_leaving_atom": 96}, {"atoms": "Si6–O10", "group": "OH₂", "length_ang": 1.954, "bond_order": 0.36, "charge": -0.67, "hydrogen_bonds_accepted": 0, "angle_from_the_leaving_atom": 87}]}, {"point": "saddle 2", "what": "Between the two ends of its descents, H16 moves from O10 to O5 and H19 moves from O11 to O10.", "unstable_mode_per_cm": "528i", "that_mode_mostly_changes": ["O5–H16", "O10–H16"], "free_energy_at_25_C_kJ_per_mol": {"ωB97M-V": 103.4, "PBE0-D3(BJ)": 106.5, "r²SCAN-D4": 101.5, "LC-ωPBE-D3(BJ)": 103.6, "CCSD(T)": 111.2, "ωB97M-V in C-PCM": 113.5}, "energy_without_thermal_terms_by_ωB97M-V_kJ_per_mol": 43.5, "centre": "Si6", "centre's_charge": 2.08, "centre's_neighbours": [{"atoms": "Si6–O5", "group": "OH(Si), which leaves", "length_ang": 1.772, "bond_order": 0.52, "charge": -0.92, "hydrogen_bonds_accepted": 0}, {"atoms": "Si6–F7", "group": "F", "length_ang": 1.643, "bond_order": 0.58, "charge": -0.61, "hydrogen_bonds_accepted": 0, "angle_from_the_leaving_atom": 169}, {"atoms": "Si6–F8", "group": "F", "length_ang": 1.604, "bond_order": 0.64, "charge": -0.58, "hydrogen_bonds_accepted": 0, "angle_from_the_leaving_atom": 94}, {"atoms": "Si6–F9", "group": "F", "length_ang": 1.616, "bond_order": 0.62, "charge": -0.57, "hydrogen_bonds_accepted": 0, "angle_from_the_leaving_atom": 90}, {"atoms": "Si6–O11", "group": "OH₂", "length_ang": 1.775, "bond_order": 0.5, "charge": -0.66, "hydrogen_bonds_accepted": 0, "angle_from_the_leaving_atom": 86}], "other_changing_bonds": [{"atoms": "O5–H16", "length_ang": 1.207, "bond_order": 0.41}, {"atoms": "O10–H16", "length_ang": 1.209, "bond_order": 0.41}, {"atoms": "O10–H19", "length_ang": 1.916, "bond_order": 0.05}]}, {"point": "intermediate 2", "what": "an adduct", "molecules": "Si₂H₅O₅F₃ + H₃O⁺", "free_energy_at_25_C_kJ_per_mol": {"ωB97M-V": 73.9, "PBE0-D3(BJ)": 78.2, "r²SCAN-D4": 76.6, "LC-ωPBE-D3(BJ)": 78.1, "CCSD(T)": 80.8, "ωB97M-V in C-PCM": 77.0}, "energy_without_thermal_terms_by_ωB97M-V_kJ_per_mol": 5.9, "centre": "Si6", "centre's_charge": 2.07, "centre's_neighbours": [{"atoms": "Si6–O5", "group": "OH(Si), which leaves", "length_ang": 2.04, "bond_order": 0.3, "charge": -0.83, "hydrogen_bonds_accepted": 0}, {"atoms": "Si6–F7", "group": "F", "length_ang": 1.633, "bond_order": 0.6, "charge": -0.6, "hydrogen_bonds_accepted": 0, "angle_from_the_leaving_atom": 177}, {"atoms": "Si6–F8", "group": "F", "length_ang": 1.602, "bond_order": 0.64, "charge": -0.57, "hydrogen_bonds_accepted": 0, "angle_from_the_leaving_atom": 83}, {"atoms": "Si6–F9", "group": "F", "length_ang": 1.606, "bond_order": 0.62, "charge": -0.57, "hydrogen_bonds_accepted": 0, "angle_from_the_leaving_atom": 82}, {"atoms": "Si6–O11", "group": "OH", "length_ang": 1.648, "bond_order": 0.71, "charge": -0.86, "hydrogen_bonds_accepted": 1, "angle_from_the_leaving_atom": 85}]}, {"point": "saddle 3", "what": "Between the two ends of its descents, Si6–O5 breaks.", "unstable_mode_per_cm": "97i", "that_mode_mostly_changes": ["O5–Si6"], "free_energy_at_25_C_kJ_per_mol": {"ωB97M-V": 74.4, "PBE0-D3(BJ)": 78.9, "r²SCAN-D4": 77.2, "LC-ωPBE-D3(BJ)": 79.5, "CCSD(T)": 81.2, "ωB97M-V in C-PCM": 77.0}, "energy_without_thermal_terms_by_ωB97M-V_kJ_per_mol": 6.4, "centre": "Si6", "centre's_charge": 2.08, "centre's_neighbours": [{"atoms": "Si6–O5", "group": "OH(Si), which leaves", "length_ang": 2.146, "bond_order": 0.26, "charge": -0.84, "hydrogen_bonds_accepted": 0}, {"atoms": "Si6–F7", "group": "F", "length_ang": 1.624, "bond_order": 0.61, "charge": -0.6, "hydrogen_bonds_accepted": 0, "angle_from_the_leaving_atom": 177}, {"atoms": "Si6–F8", "group": "F", "length_ang": 1.596, "bond_order": 0.65, "charge": -0.57, "hydrogen_bonds_accepted": 0, "angle_from_the_leaving_atom": 81}, {"atoms": "Si6–F9", "group": "F", "length_ang": 1.6, "bond_order": 0.63, "charge": -0.56, "hydrogen_bonds_accepted": 0, "angle_from_the_leaving_atom": 81}, {"atoms": "Si6–O11", "group": "OH", "length_ang": 1.641, "bond_order": 0.72, "charge": -0.86, "hydrogen_bonds_accepted": 1, "angle_from_the_leaving_atom": 83}]}, {"point": "the products' complex", "molecules": "SiH₄O₄ + SiHOF₃ + H₃O⁺", "free_energy_at_25_C_kJ_per_mol": {"ωB97M-V": 54.9, "PBE0-D3(BJ)": 50.6, "r²SCAN-D4": 53.9, "LC-ωPBE-D3(BJ)": 57.2, "CCSD(T)": 54.4, "ωB97M-V in C-PCM": 57.7}, "energy_without_thermal_terms_by_ωB97M-V_kJ_per_mol": -4.3, "centre": "Si6", "centre's_charge": 2.16, "centre's_neighbours": [{"atoms": "Si6–O5", "group": "OH(Si), which leaves", "length_ang": 3.794, "bond_order": 0, "charge": -0.86, "hydrogen_bonds_accepted": 1}, {"atoms": "Si6–F7", "group": "F", "length_ang": 1.582, "bond_order": 0.67, "charge": -0.57, "hydrogen_bonds_accepted": 0}, {"atoms": "Si6–F8", "group": "F", "length_ang": 1.584, "bond_order": 0.66, "charge": -0.57, "hydrogen_bonds_accepted": 0}, {"atoms": "Si6–F9", "group": "F", "length_ang": 1.584, "bond_order": 0.66, "charge": -0.57, "hydrogen_bonds_accepted": 0}, {"atoms": "Si6–O11", "group": "OH", "length_ang": 1.594, "bond_order": 0.8, "charge": -0.89, "hydrogen_bonds_accepted": 1}], "imaginary_modes_counted_as_real_per_cm": ["16i"]}], "barrier": {"at_25_C_kJ_per_mol": {"ωB97M-V": 103.4, "PBE0-D3(BJ)": 106.5, "r²SCAN-D4": 101.5, "LC-ωPBE-D3(BJ)": 103.6, "CCSD(T)": 111.2, "ωB97M-V in C-PCM": 113.5}, "range_over_the_methods_kJ_per_mol": 12.0, "that_range_as_percent_of_ωB97M-V's_barrier": 12, "by_ωB97M-V_it_runs": "from the separate reactants to saddle 2", "its_parts_by_ωB97M-V_kJ_per_mol": {"energy_in_a_vacuum": 56.4, "the_continuum": -13.0, "zero_point_energy": 9.6, "thermal_enthalpy": -3.3, "minus_T_times_entropy": 53.6}, "the_same_rise_by_the_structures'_B3LYP-D4_kJ_per_mol": 109.6}, "rates": [{"celsius": 25, "barrier_by_ωB97M-V_kJ_per_mol": 103.4, "log10_of_the_rate_per_second_with_1_mol_per_L_of_etchant": {"ωB97M-V": -5.3, "PBE0-D3(BJ)": -5.9, "r²SCAN-D4": -5.0, "LC-ωPBE-D3(BJ)": -5.4, "CCSD(T)": -6.7, "ωB97M-V in C-PCM": -7.1}, "log10_of_the_dilute_rate_constant_from_the_separate_reactants_by_ωB97M-V_L_per_mol_s": -5.3}, {"celsius": 80, "barrier_by_ωB97M-V_kJ_per_mol": 113.2, "log10_of_the_rate_per_second_with_1_mol_per_L_of_etchant": {"ωB97M-V": -3.9, "PBE0-D3(BJ)": -4.3, "r²SCAN-D4": -3.6, "LC-ωPBE-D3(BJ)": -3.9, "CCSD(T)": -5.0, "ωB97M-V in C-PCM": -5.4}}, {"celsius": 160, "barrier_by_ωB97M-V_kJ_per_mol": 127.3, "log10_of_the_rate_per_second_with_1_mol_per_L_of_etchant": {"ωB97M-V": -2.4, "PBE0-D3(BJ)": -2.8, "r²SCAN-D4": -2.2, "LC-ωPBE-D3(BJ)": -2.4, "CCSD(T)": -3.3, "ωB97M-V in C-PCM": -3.6}}], "another_path": {"mechanism": "associative: the centre takes a new group, and the bond breaks afterwards", "points": ["the reactants' complex", "saddle 1", "intermediate 1", {"point": "saddle 4", "what": "Between the two ends of its descents, Si6–O5 breaks, H13 moves from O11 to O3 and H17 moves from O10 to O5.", "unstable_mode_per_cm": "121i", "that_mode_mostly_changes": ["O5–Si6"], "free_energy_at_25_C_kJ_per_mol": {"ωB97M-V": 105.2, "PBE0-D3(BJ)": 105.6, "r²SCAN-D4": 102.9, "LC-ωPBE-D3(BJ)": 106.4, "CCSD(T)": 113.3, "ωB97M-V in C-PCM": 100.8}, "energy_without_thermal_terms_by_ωB97M-V_kJ_per_mol": 47.9, "centre": "Si6", "centre's_charge": 2.09, "centre's_neighbours": [{"atoms": "Si6–O5", "group": "OH(Si), which leaves", "length_ang": 2.139, "bond_order": 0.27, "charge": -0.88, "hydrogen_bonds_accepted": 0}, {"atoms": "Si6–F7", "group": "F", "length_ang": 1.595, "bond_order": 0.65, "charge": -0.57, "hydrogen_bonds_accepted": 0, "angle_from_the_leaving_atom": 82}, {"atoms": "Si6–F8", "group": "F", "length_ang": 1.624, "bond_order": 0.6, "charge": -0.6, "hydrogen_bonds_accepted": 0, "angle_from_the_leaving_atom": 179}, {"atoms": "Si6–F9", "group": "F", "length_ang": 1.594, "bond_order": 0.65, "charge": -0.57, "hydrogen_bonds_accepted": 0, "angle_from_the_leaving_atom": 82}, {"atoms": "Si6–O11", "group": "OH", "length_ang": 1.648, "bond_order": 0.69, "charge": -0.83, "hydrogen_bonds_accepted": 1, "angle_from_the_leaving_atom": 83}], "other_changing_bonds": [{"atoms": "O3–H13", "length_ang": 1.06, "bond_order": 0.57}, {"atoms": "O5–H17", "length_ang": 1.057, "bond_order": 0.59}, {"atoms": "O10–H17", "length_ang": 1.443, "bond_order": 0.23}, {"atoms": "O11–H13", "length_ang": 1.422, "bond_order": 0.22}]}, "the products' complex"], "barrier_at_25_C_kJ_per_mol": {"ωB97M-V": 105.2, "PBE0-D3(BJ)": 105.6, "r²SCAN-D4": 102.9, "LC-ωPBE-D3(BJ)": 106.4, "CCSD(T)": 113.3, "ωB97M-V in C-PCM": 100.8}}, "net_reaction": {"about": "That bond's reaction with the neutral reagent, between separate molecules in the continuum with no explicit water, each at 1 mol/L but for water, which is pure. Against eight measured equilibria, ωB97M-V's net reactions are 28 kJ/mol (109%) too favourable for the four in which HF replaces a borate's OH, and 6 (47%) off on average for the rest.", "smiles": "O + O[Si](O)(O)O[Si](F)(F)F >> O[Si](F)(F)F + O[Si](O)(O)O", "free_energy_at_25_C_kJ_per_mol": {"ωB97M-V": -0.7, "PBE0-D3(BJ)": -0.2, "r²SCAN-D4": -0.9, "LC-ωPBE-D3(BJ)": 1.0, "CCSD(T)": 1.4, "ωB97M-V in C-PCM": 0.6}, "energy_without_thermal_terms_by_ωB97M-V_kJ_per_mol": 16.5}, "other_saddles_or_held_points": {"about": "These are the structures' own B3LYP-D4 energies, with no thermal terms, above the reactants' complex. None is on the paths above.", "list": [{"between": ["the reactants' complex", "an adduct"], "is_a_saddle": true, "energy_kJ_per_mol": 99.3, "changing_bonds_ang": ["O–H 2.35"]}, {"between": ["intermediate 1", "an adduct"], "is_a_saddle": true, "energy_kJ_per_mol": 99.5, "changing_bonds_ang": ["O–H 2.34"]}, {"between": ["the products' complex", "an adduct"], "is_a_saddle": true, "energy_kJ_per_mol": 104.7, "changing_bonds_ang": ["O–H 1.23", "O–Si 2.05", "O–H 1.18"]}]}, "starts_in_the_search": 10841, "series": ["Si–OSi(OH)₃, with OH or F on the centre, in which what changes is the number of F groups on the centre", "SiF–OSi(OH)₃, with F or OSi(OH)₃ on the centre, in which what changes is the number of OSi(OH)₃ groups on the centre", "SiF₃ bound to another Si through O, in which what changes is the group that leaves", "SiF₃ bound to a glass's dopant through O, in which what changes is the group that leaves", "MF₃–OM(OH)₃, in which what changes is the element M", "MF₃–OSi(OH)₃, in which what changes is the element M", "SiF₃–OSi(OH)₃ with each etchant"], "structures_ang": {"the separate cluster": ["O -0.281 1.280 1.276", "Si -0.908 -0.029 0.536", "O -2.305 0.234 -0.246", "O -1.263 -1.268 1.523", "O 0.275 -0.456 -0.522", "Si 1.671 -0.263 -1.237", "F 1.926 1.240 -1.670", "F 1.758 -1.148 -2.545", "F 2.882 -0.685 -0.307", "H -0.795 1.749 1.951", "H -2.367 0.950 -0.896", "H -0.592 -1.604 2.136"], "the reactants' complex": ["O 0.290 0.589 -1.547", "Si 1.372 -0.082 -0.529", "O 2.883 -0.198 -1.089", "O 1.209 0.841 0.814", "O 0.955 -1.628 -0.194", "Si -0.067 -2.744 0.269", "F -0.786 -3.425 -0.965", "F -1.199 -2.159 1.208", "F 0.675 -3.888 1.070", "O -2.246 1.189 -0.525", "O -1.207 1.573 1.664", "H 0.243 0.292 -2.469", "H 3.368 0.591 -1.378", "H 1.841 0.743 1.545", "H -1.436 1.008 -1.057", "H -2.659 1.976 -0.919", "H -1.743 1.459 0.714", "H -1.241 2.508 1.939", "H -0.252 1.354 1.448"], "saddle 1": ["O 1.614 2.070 0.166", "Si 0.432 1.070 0.637", "O -0.927 1.916 0.866", "O 0.768 0.269 2.041", "O 0.255 -0.172 -0.399", "Si -0.549 -1.101 -1.403", "F -2.121 -0.919 -1.463", "F 0.080 -1.267 -2.845", "F -0.395 -2.575 -0.777", "O 0.520 -2.238 2.237", "O -0.905 1.281 -2.404", "H 2.487 1.727 -0.081", "H -1.286 2.454 0.142", "H 1.006 0.742 2.856", "H 0.620 -1.199 2.185", "H 0.316 -2.583 1.342", "H -0.241 -2.454 2.813", "H -1.568 1.319 -3.111", "H -0.106 1.660 -2.803"], "intermediate 1": ["O 1.012 2.431 -0.181", "Si 1.251 0.863 0.158", "O 2.256 0.898 1.428", "O 1.875 0.024 -1.127", "O -0.115 0.057 0.460", "Si -1.617 -0.499 0.611", "F -1.924 -1.614 1.726", "F -2.886 0.217 -0.063", "F -1.509 -1.634 -0.621", "O -1.870 0.842 2.010", "O 0.561 -1.845 -2.230", "H 0.463 2.688 -0.937", "H 2.569 0.073 1.827", "H 2.721 0.284 -1.527", "H 0.330 -1.622 -3.154", "H -0.283 -1.857 -1.697", "H -2.753 0.919 2.417", "H 1.145 -1.082 -1.841", "H -1.225 0.856 2.740"], "saddle 2": ["O -0.014 -0.235 2.723", "Si 0.926 -0.301 1.405", "O 1.923 0.964 1.586", "O 1.642 -1.729 1.126", "O 0.051 -0.029 -0.011", "Si -1.012 -1.154 -0.873", "F -2.203 -1.975 -1.652", "F 0.178 -1.747 -1.771", "F -1.333 -1.900 0.524", "O 0.184 2.145 -1.034", "O -1.793 0.301 -1.525", "H -0.704 -0.901 2.860", "H 2.677 1.083 0.989", "H 2.097 -2.201 1.841", "H 0.190 2.887 -0.401", "H 0.221 1.071 -0.479", "H 0.930 2.270 -1.650", "H -2.533 0.234 -2.160", "H -1.426 1.216 -1.500"], "intermediate 2": ["O 2.061 -1.776 -0.695", "Si 1.248 -0.416 -0.993", "O 1.620 0.791 0.057", "O 1.372 -0.028 -2.553", "O -0.413 -0.546 -0.774", "Si -1.506 -1.157 0.835", "F -2.347 -1.711 2.121", "F -2.225 -2.094 -0.246", "F -0.060 -1.601 1.376", "O -0.256 2.406 0.821", "O -1.937 0.430 0.947", "H 2.176 -2.105 0.210", "H 2.533 0.950 0.351", "H 2.217 -0.060 -3.027", "H -1.002 1.712 0.857", "H 0.569 1.894 0.517", "H -0.481 3.067 0.137", "H -0.961 -0.382 -1.564", "H -2.608 0.627 1.624"], "saddle 3": ["O 2.070 -1.755 -0.711", "Si 1.252 -0.397 -1.015", "O 1.620 0.803 0.048", "O 1.420 0.001 -2.572", "O -0.399 -0.521 -0.808", "Si -1.547 -1.169 0.885", "F -2.384 -1.730 2.159", "F -2.231 -2.084 -0.229", "F -0.089 -1.601 1.382", "O -0.249 2.394 0.831", "O -1.950 0.419 0.972", "H 2.166 -2.089 0.195", "H 2.535 0.971 0.329", "H 2.263 -0.105 -3.040", "H -0.995 1.705 0.873", "H 0.574 1.877 0.516", "H -0.479 3.057 0.152", "H -0.948 -0.418 -1.606", "H -2.628 0.639 1.637"], "the products' complex": ["O 3.321 0.238 0.375", "Si 2.075 -0.135 -0.594", "O 1.344 -1.560 -0.192", "O 2.756 -0.158 -2.065", "O 0.809 0.909 -0.471", "Si -2.741 1.600 0.678", "F -4.053 0.838 1.125", "F -3.074 2.413 -0.641", "F -2.409 2.675 1.793", "O -1.017 -1.995 0.704", "O -1.576 0.531 0.473", "H 3.185 0.320 1.331", "H 1.876 -2.373 -0.181", "H 2.221 -0.359 -2.848", "H -1.422 -1.071 0.672", "H -1.520 -2.571 0.097", "H -0.066 -1.883 0.333", "H 0.947 1.844 -0.693", "H -0.657 0.736 0.105"], "saddle 4": ["O 2.699 0.316 -0.691", "Si 1.379 0.721 0.123", "O 0.591 2.049 -0.615", "O 1.890 1.115 1.592", "O 0.142 -0.343 0.031", "Si -1.989 -0.297 -0.151", "F -1.918 -0.595 1.414", "F -3.607 -0.283 -0.294", "F -1.705 -1.549 -1.096", "O 0.856 -2.675 0.569", "O -1.706 1.228 -0.707", "H 2.663 0.020 -1.615", "H -0.451 1.896 -0.735", "H 1.273 1.334 2.309", "H 0.364 -3.054 1.316", "H 0.859 2.987 -0.553", "H 0.408 -1.343 0.244", "H -2.471 1.768 -0.974", "H 0.724 -3.294 -0.169"]}, "run_times": ["search by a learned potential (OrbMol-v2) plus a model of solvation, 2 runs (12 to 19 atoms): 83 to 1,059 s each on 16 vCPUs (AMD EPYC, Intel Xeon).", "convergence of saddles, with the descents to their ends, by B3LYP-D4 in C-PCM water, in PySCF, 8 runs (19 atoms): 237 to 3,863 s each on 8 vCPUs (AMD EPYC, Intel Xeon).", "relaxation of the lowest candidates by B3LYP-D4 in C-PCM water, in PySCF, 5 runs (19 atoms): 148 to 1,027 s each on 8 vCPUs (AMD EPYC, Intel Xeon).", "vibrations by B3LYP-D4 in C-PCM water, in PySCF, 9 runs (12 to 19 atoms): 113 to 485 s each on 16 vCPUs (AMD EPYC, Intel Xeon).", "def2-TZVPD single points in PySCF, in four functionals in SMD water, and in ωB97M-V also in C-PCM and a vacuum, 15 runs (3 to 19 atoms): 18 to 678 s each on 4 vCPUs (AMD EPYC, Intel Xeon).", "relaxation of the lowest candidates by B3LYP-D4 in C-PCM water, in PySCF, 5 runs (3 to 12 atoms): 15 to 435 s each on 4 vCPUs (AMD EPYC).", "search by a learned potential (OrbMol-v2) plus a model of solvation, 4 runs (3 to 9 atoms): 10 to 208 s each on 4 vCPUs (AMD EPYC).", "vibrations by B3LYP-D4 in C-PCM water, in PySCF, 4 runs (3 to 9 atoms): 7 to 62 s each on 4 vCPUs (AMD EPYC)."]}